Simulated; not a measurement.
{"formula": "Nd3Mn4Sn4", "space_group": "Immm", "property": "Bader charges", "method": {"name": "r²SCAN, with Bader's analysis of the density", "program": "our DFT code", "known_error": "In our tests on ten compounds of lanthanides with 4f in the core, our DFT code's charge on the lanthanide was 0.03 to 0.08 e higher than VASP's, and no other element's differed by more."}, "notes": ["Sites are numbered by element in the order of the structure's list, and are given only where an element's atoms differ by 0.05 e or more.", "A Bader charge is not an oxidation state: in a salt it's usually smaller, and in an alloy it also counts how the atoms share the space.", "Our own script averages the atoms' charges, and gives any maximum of the density on a bond between two like atoms of a non-metal or metalloid to those atoms.", "Electrons between the atoms, as in an electride, count as an atom's unless the density has a maximum there.", "The values leave out spin–orbit coupling.", "The remaining notes are on the crystal's structure and ground state.", "Nd is calculated as trivalent, with its 4f electrons held in the core, so their moment and levels are left out. Its PAW file is pslibrary's, regenerated with an added f projector that was set by agreement with VASP.", "The ground state's values with spin–orbit coupling are our DFT code's without it, plus the changes that VASP finds in r²SCAN, since our DFT code can't add it with our PAW files that hold 4f electrons in the core.", "r²SCAN can give a metal moments that are too large, or that the real one lacks, and can choose the wrong order.", "r²SCAN's large moments on Mn made several metals' volumes over 5% too large in our tests."], "values": {"mean_charges_e": {"Nd": 1.39, "Mn": 0.24, "Sn": -1.28}, "charges_of_unlike_sites_e": {"Nd1": 1.45, "Nd2": 1.36}, "mean_basin_volumes_Å3": {"Nd": 22.0, "Mn": 17.4, "Sn": 31.5}}, "structure": {"cell": {"a": 4.613, "b": 7.515, "c": 15.085}, "sites": [["Nd", "2a", 0, 0, 0], ["Nd", "4j", 0.5, 0, 0.3744], ["Mn", "8l", 0, 0.3132, 0.3261], ["Sn", "4h", 0, 0.1964, 0.5], ["Sn", "4i", 0, 0, 0.2178]], "relaxed_in": "r²SCAN", "starting_structure": "a calculated one from the Materials Project"}, "ground_state": {"method": "r²SCAN", "program": "our DFT code", "energy_above_hull_meV_per_atom": 0, "magnetic_order_without_4f_moments": "antiferromagnetic"}, "run_times": {"this_property": ["Our DFT code, r²SCAN single point with Bader charges (11 atoms, 432 k-points, spin-polarised): 69 s on 16 vCPUs (AMD EPYC)."]}}